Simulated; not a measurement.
{"series": "Exchange of hydroxide, oxide or water for L, with a charge of 0, to give W(VI) with 3 × L, at a net charge of −2", "what_changes": "the ligand L", "about": "These values are gathered from the members' own records, and the series may have further members that aren't given here. A pair of members is compared in the methods that have both. The methods disagree on it if two put it in opposite orders, each by more than any stated margin, and it's otherwise too close to tell if one is within that margin. Signs are counted likewise. A percentage is null where the mean size is within the margin. Agreement between methods doesn't show that they're right.", "quantities": [{"quantity": "log₁₀ K of exchange, with 12 outer waters", "methods_and_checks": ["Single points in def2-TZVPD and SMD water, with any CCSD(T) in a local approximation (DLPNO) and near its basis limit, on B3LYP-D4's structures and vibrations of the lowest forms that a learned potential proposed, at 25 °C. Any CCSD(T) has ωB97M-V's outer waters. All methods share their arrangements, which scatter by about 6 kJ/mol a solute, so small differences between members may be chance. We found too few measured constants of this sort to check it. As a rough guide, this is the check of our binding constants. Against 553 binding constants that were measured, or follow from measured constants, ωB97M-V's values with 12 outer waters were 2.5 powers of ten off on average (50% of their mean size), with a mean error of +1.8.", {"for": ["fluoride, as HF", "peroxide, as H₂O₂"], "about": "The local approximation can err more for a metal's oxo ions than for other species. On seven such reactions it was within 0.04 eV of canonical CCSD(T) for four, and off by 1.0, 2.2 and 2.3 powers of ten for the rest, the last being for HMnO₄'s pKa with no outer waters, which it puts at −2.0 against the canonical −4.3 (about 50% off)."}], "members": [{"member": "fluoride, as HF", "note": "[WO₂F₂(OH)₂]²⁻ + HF ⇌ [WO₂F₃(OH)]²⁻ + H₂O. Its record lists a doubt.", "ωB97M-V": 2.4, "PBE0-D3(BJ)": 3.3, "r²SCAN-D4": 1.8, "CCSD(T)": 1.8}, {"member": "oxalate, as C₂H₂O₄", "note": "[WO₂(C₂HO₄)(C₂O₄)(OH)]²⁻ + C₂H₂O₄ ⇌ [WO(C₂O₄)₃]²⁻ + 2 H₂O.", "ωB97M-V": -4.0, "PBE0-D3(BJ)": -5.6, "r²SCAN-D4": -4.4}, {"member": "peroxide, as H₂O₂", "note": "[WO(O₂)₂(OH)₂]²⁻ + H₂O₂ ⇌ [WO(O₂)₃]²⁻ + 2 H₂O.", "ωB97M-V": 4.1, "PBE0-D3(BJ)": 5.7, "r²SCAN-D4": 4.9}]}, {"quantity": "log₁₀ K of exchange, with no outer waters", "methods_and_checks": ["Single points in def2-TZVPD and SMD water, with any CCSD(T) in a local approximation (DLPNO) and near its basis limit, on B3LYP-D4's structures and vibrations of the lowest forms that a learned potential proposed, at 25 °C. Each species' form was chosen by ωB97M-V, allowing for outer waters, and so needn't be its lowest without them, or in another method. We found too few measured constants of this sort to check it. As a rough guide, this is the check of our binding constants. Against 553 binding constants that were measured, or follow from measured constants, ωB97M-V's values with no outer waters were 9.3 powers of ten off on average (185% of their mean size), with a mean error of +9.3.", {"for": ["fluoride, as HF", "peroxide, as H₂O₂"], "about": "The local approximation can err more for a metal's oxo ions than for other species. On seven such reactions it was within 0.04 eV of canonical CCSD(T) for four, and off by 1.0, 2.2 and 2.3 powers of ten for the rest, the last being for HMnO₄'s pKa with no outer waters, which it puts at −2.0 against the canonical −4.3 (about 50% off)."}]}, {"quantity": "the product's shortest bond from the centre to that ligand, in Å", "methods_and_checks": ["B3LYP-D4 in C-PCM water, with no outer waters. Each species' form was chosen by ωB97M-V, allowing for outer waters, and so needn't be its lowest without them, or in another method."], "members": [{"member": "fluoride, as HF", "note": "In [WO₂F₃(OH)]²⁻.", "B3LYP-D4": 1.974}, {"member": "oxalate, as C₂H₂O₄", "note": "In [WO(C₂O₄)₃]²⁻.", "B3LYP-D4": 2.042}, {"member": "peroxide, as H₂O₂", "note": "In [WO(O₂)₃]²⁻.", "B3LYP-D4": 1.954}]}]}